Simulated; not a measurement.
{"formula": "HfGe", "space_group": "P6_3/mmc", "property": "band gap", "method": {"name": "HSE06, without phonons or spin–orbit coupling", "program": "dft", "known_error": "In our tests HSE06 closed several narrow gaps, of up to 0.3 eV, and an optical one of 0.75 eV. A zero can also be false where the real crystal has a lower symmetry."}, "caution": "The crystal's structure or ground state is in some doubt; see the notes after the results.", "structure": {"cell": {"a": 4.014, "c": 5.635}, "sites": [["Hf", "2c", "1/3", "2/3", 0.25], ["Ge", "2a", 0, 0, 0]], "relaxed_in": "r²SCAN", "starting_structure": "a calculated one from the Open Quantum Materials Database"}, "values": {"band_gap_eV": 0.0}, "measured": ["Measured on HfGe (Pnma): band gap 0 eV (metallic, no gap)."], "ground_state": {"method": "r²SCAN", "program": "dft", "energy_above_hull_meV_per_atom": 38, "band_gap_eV": 0.0, "band_gap_with_spin_orbit_eV": 0.0, "magnetic_order": "none"}, "notes_on_the_results": {"notes": ["The remaining notes are on the crystal's structure and ground state.", "Another structure of this formula, one built by analogy with a form of ZrGe, in space group Pnma, lies 35 meV per atom below the crystal.", "Spin–orbit coupling takes the ground state's density of states at the Fermi level from 0.12 to 0.09 per eV per atom."]}, "run_times": {"this_property": ["HSE06 single point with band energies (4 atoms, 245 k-points, bands at 9 k-points): 18 s on 16 vCPUs (AMD EPYC)."]}}